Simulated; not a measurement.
{"formula": "LaPtAl", "space_group": "Pbcm", "property": "Bader charges", "method": {"name": "r²SCAN, with Bader's analysis of the density", "program": "our DFT code", "known_error": "In our tests on over 100 crystals, our DFT code's and VASP's mean charges of an element differed by 0.01 e in the median, and by about 0.3 e at most, in perchlorates, where our DFT code's match a calculation with all the electrons."}, "notes": ["A Bader charge is not an oxidation state: in a salt it's usually smaller, and in an alloy it also counts how the atoms share the space.", "Our own script averages the atoms' charges, and gives any maximum of the density on a bond between two like atoms of a non-metal or metalloid to those atoms.", "Electrons between the atoms, as in an electride, count as an atom's unless the density has a maximum there.", "The values leave out spin–orbit coupling."], "caution": "The crystal's structure or ground state is in some doubt; see the notes after the results.", "values": {"mean_charges_e": {"La": 1.39, "Pt": -2.72, "Al": 1.34}, "mean_basin_volumes_Å3": {"La": 23.1, "Pt": 31.7, "Al": 11.7}}, "structure": {"cell": {"a": 6.045, "b": 7.791, "c": 5.648}, "sites": [["La", "4d", 0.1414, 0.0931, 0.25], ["Pt", "4d", 0.3523, 0.4685, 0.25], ["Al", "4c", 0.5922, 0.25, 0]], "relaxed_in": "r²SCAN", "starting_structure": "a calculated one from the Alexandria database"}, "ground_state": {"method": "r²SCAN", "program": "our DFT code", "energy_above_hull_meV_per_atom": 54, "magnetic_order": "none"}, "notes_on_the_results": {"notes": ["The remaining notes are on the crystal's structure and ground state.", "The crystal lies 54 meV per atom above another structure of this formula, one from the Materials Project in space group Pnma."]}, "run_times": {"this_property": ["Our DFT code, r²SCAN single point with Bader charges (12 atoms, 350 k-points): 18 s on 16 vCPUs (Intel Xeon)."]}}